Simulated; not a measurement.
{"formula": "Ti3BiTe", "space_group": "P2_1/m", "property": "magnetic ground state among collinear orders", "method": {"name": "r²SCAN", "program": "dft", "known_error": "On metals with no moment on V to Ni or in an f shell in our tests, it told rightly whether a magnet has a net moment or is an antiferromagnet in 4 of 7, gave moments to 7 of 18 that have no magnetic order, and made weak magnets' moments several times too large. Its competing phases and elements may have used one too. Put on one zero, their energies agreed within 0.13 meV per atom in nine of ten, but about one magnetic run in fifty ended in another state."}, "notes": ["The moments are spins alone, and a site's is that within a sphere whose radius is about 0.4 of its atom's shortest bond.", "A label such as Ti1 counts that element's sites, in the structure's order.", "The values with spin–orbit coupling rest on a further run, with no atom moved and the spins started along c. All the others leave it out.", "r²SCAN can give a metal moments that are too large, or that the real one lacks, and can choose the wrong order."], "caution": "Some of these results are doubtful; see the notes after them.", "structure": {"cell": {"a": 7.188, "b": 3.746, "c": 8.124, "beta": 96.56}, "sites": [["Ti", "2e", 0.0169, 0.25, 0.3122], ["Ti", "2e", 0.1313, 0.25, 0.9335], ["Ti", "2e", 0.5763, 0.25, 0.1423], ["Bi", "2e", 0.7257, 0.25, 0.8159], ["Te", "2e", 0.2581, 0.25, 0.6149]], "relaxed_in": "r²SCAN", "starting_structure": "a calculated one from the Alexandria database"}, "values": {"magnetic_order": "antiferromagnetic", "kind_of_order_is_decided_in_this_method": true, "net_moment_μB_per_formula_unit": 0.0, "site_moments_μB": {"Ti1": [1.02, -1.02], "Ti2": [0.05, -0.05], "Ti3": [0.23, -0.23]}, "with_spin_orbit": {"sizes_of_spin_moments_μB": {"Ti": {"from": 0.06, "to": 1.03}}}, "without_it_on_the_same_k_points": {"sizes_of_spin_moments_μB": {"Ti": {"from": 0.07, "to": 1.03}}}, "list_of_orders": [{"order": "the ground state's order (spins opposed in all of the Ti1–Ti1 pairs at 3.61 Å and none at 5.39 Å)", "energy_meV_per_magnetic_atom": -24}, {"order": "parallel spins", "energy_meV_per_magnetic_atom": 0}, {"order": "spins opposed in all of the Ti1–Ti1 pairs at 3.61 Å and all at 5.39 Å", "energy_meV_per_magnetic_atom": 10.8}]}, "ground_state": {"method": "r²SCAN", "program": "dft", "energy_above_hull_meV_per_atom": 35}, "notes_on_the_results": {"notes": ["By their coarse meshes of k-points, the list's energies can be several meV off.", "Spins are opposed in all of the Ti1–Ti1 pairs at 3.61 Å and in none at 3.75 Å. The spins form (1 0 −1) layers 2.3 to 3.4 Å apart, two up and two down.", "This is the lowest state found from 50 collinear starts. The list's distances and energies, per magnetic atom, are from rougher runs with fewer k-points, on one structure close to the final one. With the two compared states relaxed and with the full k-points, this state lies 19.0 meV per magnetic atom below parallel spins. The atoms that count as magnetic here are 1/3 of the Ti."]}}